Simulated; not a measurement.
{"series": "Core levels after adsorption of NF3 on monoclinic HfO₂(001)", "what_changes": "how the surface is ended", "about": "These values are gathered from the members' own records, and the series may have further members that aren't given here. A pair of members is compared in the methods that have both. The methods disagree on it if two put it in opposite orders, each by more than any stated margin, and it's otherwise too close to tell if one is within that margin. Signs are counted likewise. A percentage is null where the mean size is within the margin. Agreement between methods doesn't show that they're right.", "quantities": [{"quantity": "F 1s binding energy from the clean face's vacuum level, in eV", "methods_and_checks": ["Plane-wave PAW DFT in VASP 6.6.1, as the difference of total energies with and without a core hole, corrected on a surface for the hole's periodic images. Each functional takes the same structure, which r²SCAN+rVV10 in our DFT code relaxed, mostly from a learned potential's proposal. Each element's binding energies are tied to one measured line, so the functionals' agreement on their size shows little, and it's their changes between members that test them. The runs have a frozen core, and on our test molecules r²SCAN's 2p shifts of Al, Si, P and S were on average 6 to 7% larger than all-electron PySCF's, by up to 0.6 eV, and some metals' were off by as large a share or more. A small shift whose initial- and final-state parts nearly cancel can be off by a larger one. A member with unlike atoms of an element gives the sort that its note names. Unless the quantity names an element, that atom can be of another element from one member to the next, as the one that binds comes first. Outside metals each face has its own zero, its vacuum level, so a change of binding energy between faces includes that of their potentials, and spectra wouldn't show it as it stands. Members can differ in their site and coverage, and their own records have the known errors."], "members": [{"member": "bare monoclinic HfO₂(001)", "note": "1s of F in NF3, bonded to N, and to Hf of the surface; its own record has a doubt; its sort is unchecked against measurements. Its energy was slow to settle, probably as electrons drifted into a level that the hole pulls down, so every functional's value may include some or all of that transfer. Its values, but for PBEsol's, are from a second start, which stops sooner, with less transfer of electrons, and where a transfer is real the first may be the better.", "HSE06": 693.12, "PBEsol": 692.84}, {"member": "fluorinated monoclinic HfO₂(001), with 7.6 bridging F per nm²", "note": "1s of F in NF3, bonded to N; its own record has a doubt; its sort is unchecked against measurements. Its energy was slow to settle, probably as electrons drifted into a level that the hole pulls down, so every functional's value may include some or all of that transfer.", "HSE06": 694.45, "PBEsol": 694.15}, {"member": "hydroxylated monoclinic HfO₂(001), with 7.6 bridging OH per nm²", "note": "1s of F in NF3, bonded to N; its own record has a doubt; its sort is unchecked against measurements. Its energy was slow to settle, probably as electrons drifted into a level that the hole pulls down, so every functional's value may include some or all of that transfer.", "HSE06": 693.82, "PBEsol": 693.51}]}, {"quantity": "shift from free NF3's F bonded to N, in eV", "methods_and_checks": ["Plane-wave PAW DFT in VASP 6.6.1, as the difference of total energies with and without a core hole, corrected on a surface for the hole's periodic images. Each functional takes the same structure, which r²SCAN+rVV10 in our DFT code relaxed, mostly from a learned potential's proposal. Each element's binding energies are tied to one measured line, so the functionals' agreement on their size shows little, and it's their changes between members that test them. The runs have a frozen core, and on our test molecules r²SCAN's 2p shifts of Al, Si, P and S were on average 6 to 7% larger than all-electron PySCF's, by up to 0.6 eV, and some metals' were off by as large a share or more. A small shift whose initial- and final-state parts nearly cancel can be off by a larger one. A member with unlike atoms of an element gives the sort that its note names. Unless the quantity names an element, that atom can be of another element from one member to the next, as the one that binds comes first. Outside metals each face has its own zero, its vacuum level, so a change of binding energy between faces includes that of their potentials, and spectra wouldn't show it as it stands. Members can differ in their site and coverage, and their own records have the known errors."], "members": [{"member": "bare monoclinic HfO₂(001)", "note": "1s of F in NF3, bonded to N, and to Hf of the surface; counted from free NF3's F bonded to N; its own record has a doubt; its sort is unchecked against measurements. Its energy was slow to settle, probably as electrons drifted into a level that the hole pulls down, so every functional's value may include some or all of that transfer. Its values, but for PBEsol's, are from a second start, which stops sooner, with less transfer of electrons, and where a transfer is real the first may be the better.", "HSE06": -1.73, "PBEsol": -1.93}, {"member": "fluorinated monoclinic HfO₂(001), with 7.6 bridging F per nm²", "note": "1s of F in NF3, bonded to N; counted from free NF3's F bonded to N; its own record has a doubt; its sort is unchecked against measurements. Its energy was slow to settle, probably as electrons drifted into a level that the hole pulls down, so every functional's value may include some or all of that transfer.", "HSE06": -0.41, "PBEsol": -0.62}, {"member": "hydroxylated monoclinic HfO₂(001), with 7.6 bridging OH per nm²", "note": "1s of F in NF3, bonded to N; counted from free NF3's F bonded to N; its own record has a doubt; its sort is unchecked against measurements. Its energy was slow to settle, probably as electrons drifted into a level that the hole pulls down, so every functional's value may include some or all of that transfer.", "HSE06": -1.03, "PBEsol": -1.26}]}, {"quantity": "shift from the substrate's own line, of a surface atom that the species has changed, in eV", "methods_and_checks": ["Plane-wave PAW DFT in VASP 6.6.1, as the difference of total energies with and without a core hole, corrected on a surface for the hole's periodic images. Each functional takes the same structure, which r²SCAN+rVV10 in our DFT code relaxed, mostly from a learned potential's proposal. Each element's binding energies are tied to one measured line, so the functionals' agreement on their size shows little, and it's their changes between members that test them. The runs have a frozen core, and on our test molecules r²SCAN's 2p shifts of Al, Si, P and S were on average 6 to 7% larger than all-electron PySCF's, by up to 0.6 eV, and some metals' were off by as large a share or more. A small shift whose initial- and final-state parts nearly cancel can be off by a larger one. A member with unlike atoms of an element gives the sort that its note names. Unless the quantity names an element, that atom can be of another element from one member to the next, as the one that binds comes first. Outside metals each face has its own zero, its vacuum level, so a change of binding energy between faces includes that of their potentials, and spectra wouldn't show it as it stands. Members can differ in their site and coverage, and their own records have the known errors."], "members": [{"member": "bare monoclinic HfO₂(001)", "note": "4f7/2 of surface Hf bonded to 5 O, and to F of the species; its sort is unchecked against measurements", "r²SCAN": 0.12, "HSE06": 0.14, "PBEsol": 0.13}, {"member": "fluorinated monoclinic HfO₂(001), with 7.6 bridging F per nm²", "note": "4f7/2 of surface Hf bonded to 4 O and 2 F, and to N of the species; its sort is unchecked against measurements", "r²SCAN": 0.15, "HSE06": 0.17, "PBEsol": 0.15}, {"member": "hydroxylated monoclinic HfO₂(001), with 7.6 bridging OH per nm²", "note": "4f7/2 of surface Hf bonded to 6 O, and to N of the species; its sort is unchecked against measurements", "r²SCAN": 0.02, "HSE06": 0.04, "PBEsol": 0.04}], "agreement": {"margin": 0.1, "all methods": {"on_each_member's_sign": {"agree": 2, "disagree": 0, "too_close_to_tell": 1}, "on_each_pair's_order": {"agree": 1, "disagree": 0, "too_close_to_tell": 2}}, "HSE06 against r²SCAN": {"on_each_member's_sign": {"agree": 2, "disagree": 0, "too_close_to_tell": 1}, "on_each_pair's_order": {"agree": 1, "disagree": 0, "too_close_to_tell": 2}, "mean_difference": 0.02, "mean_absolute_difference_as_percent_of_the_mean_size": null, "mean_absolute_difference_in_changes_between_members_as_percent_of_their_mean_size": null}, "PBEsol against r²SCAN": {"on_each_member's_sign": {"agree": 2, "disagree": 0, "too_close_to_tell": 1}, "on_each_pair's_order": {"agree": 1, "disagree": 0, "too_close_to_tell": 2}, "mean_difference": 0.01, "mean_absolute_difference_as_percent_of_the_mean_size": null, "mean_absolute_difference_in_changes_between_members_as_percent_of_their_mean_size": null}}}]}